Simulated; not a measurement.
{"formula": "Sr2ZrF8", "space_group": "I-42m", "property": "lattice thermal conductivity", "of": {"temperature_K": 300}, "method": {"name": "harmonic phonons by finite displacements in r²SCAN", "program": "Our DFT code for the forces and phonopy 4.13 for the interpolation, with our own scripts for the force constants and sums", "known_error": "In our tests of r²SCAN, 11 of 136 crystals with a measured structure had an imaginary mode, and in 7 crystals whose lowest mode was at 20i to 73i cm⁻¹, VASP's lay within 9 cm⁻¹ of it."}, "notes": ["Wavevectors q are in the reciprocal axes of the conventional cell.", "The remaining notes are on the crystal's structure and ground state.", "The gap of a halide in r²SCAN is typically 25 to 35% too narrow, by our tests."], "caution": "Some of these results are doubtful; see the notes after them.", "values": {"conductivity_W_per_m_K": null}, "structure": {"cell": {"a": 5.42, "c": 11.668}, "sites": [["Sr", "4e", 0, 0, 0.3318], ["Zr", "2a", 0, 0, 0], ["F", "8i", 0.1708, 0.1708, 0.1572], ["F", "8i", 0.2473, 0.2473, 0.4493]], "relaxed_in": "r²SCAN", "starting_structure": "a calculated one, made by putting other elements into a structure from the Materials Project or the Crystallography Open Database and relaxing it with the learned potential PET-OMat"}, "ground_state": {"method": "r²SCAN", "program": "our DFT code", "energy_above_hull_meV_per_atom": 62, "magnetic_order": "none"}, "notes_on_the_results": {"notes": ["No conductivity was calculated, since the Boltzmann equation needs every phonon to be real.", "There are imaginary modes at 4 of the 4 wavevectors that were calculated. The lowest calculated mode is 42i cm⁻¹ at q = (1/2, 0, 1/2). It has 75% of its kinetic energy on F and 17% on Zr. F moves furthest. So the crystal would distort at 0 K, unless zero-point motion prevents it. Heat can make such a structure stable, which harmonic phonons can't show."]}, "run_times": {"this_property": ["Our DFT code, r²SCAN single point, 47 runs: from 17 s (11 atoms, 72 k-points) to 52 s (22 atoms, 36 k-points) on 4 vCPUs (Intel Xeon), summing to 29 min.", "Our DFT code, r²SCAN DFPT permittivity and Born charges with their ground state (11 atoms, 75 k-points, further k-points of its own for the field's response): 10 s on 16 vCPUs (AMD EPYC).", "phonopy, phonon spectrum and thermal properties from given force constants (11 atoms): 9 s on 4 vCPUs (Intel Xeon).", "phonopy, phonon density of states from given force constants (11 atoms): 4 s on 4 vCPUs (Intel Xeon).", "Together these used 2.0 vCPU-hours."]}}